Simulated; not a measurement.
{"formula": "RbCd(CO3)F", "space_group": "P-6m2", "property": "electric field gradients and quadrupole couplings", "method": {"name": "r²SCAN", "program": "dft", "known_error": "In our tests on 74 crystals, 83 quadrupole couplings of various elements lay typically 10% from the measured ones, and within 25% four times in five, though small ones can be far off."}, "notes": ["The gradients are for atoms at rest. Vzz is the tensor's principal value of largest size. A coupling is the size of eQVzz/h, for the isotope's tabulated quadrupole moment Q (Stone, IAEA, INDC(NDS)-0833, 2021).", "The remaining notes are on the crystal's structure and ground state.", "The gap of an oxide of Zn, Cd, In or tetravalent Sn in r²SCAN is often half the real one."], "caution": "The crystal's structure or ground state is in some doubt; see the notes after the results.", "structure": {"cell": {"a": 5.086, "c": 4.561}, "sites": [["Rb", "1a", 0, 0, 0], ["Cd", "1d", "1/3", "2/3", 0.5], ["C", "1f", "2/3", "1/3", 0.5], ["O", "3k", 0.8122, 0.1878, 0.5], ["F", "1c", "1/3", "2/3", 0]], "relaxed_in": "r²SCAN", "starting_structure": "a calculated one from the Materials Cloud three-dimensional crystals database, as copied in the data set Massive Atomic Diversity"}, "values": {"sites": {"Rb": {"Vzz_1e21_V_per_m2": -7.09, "asymmetry": 0.0, "Vzz_axis": "along c", "isotope": "87Rb", "quadrupole_coupling_size_MHz": 22.9, "highest_NQR_line_MHz": 11.5}, "Cd": {"Vzz_1e21_V_per_m2": -1.33, "asymmetry": 0.0}, "C": {"Vzz_1e21_V_per_m2": 3.11, "asymmetry": 0.0}, "O": {"Vzz_1e21_V_per_m2": 10.6, "asymmetry": 0.52, "isotope": "17O", "quadrupole_coupling_size_MHz": 6.55, "highest_NQR_line_MHz": 1.88}, "F": {"Vzz_1e21_V_per_m2": 9.82, "asymmetry": 0.0}}}, "ground_state": {"method": "r²SCAN", "program": "dft", "energy_above_hull_meV_per_atom": 43, "magnetic_order": "none"}, "notes_on_the_results": {"notes": ["The remaining notes are on the crystal's structure and ground state.", "The crystal lies 43 meV per atom above another structure of this formula, a measured one (COD 4003214) in space group P-6c2."]}, "run_times": {"this_property": ["r²SCAN single point with electric field gradients (7 atoms, 8×8×8 k-mesh): 10 s on 4 vCPUs (AMD EPYC)."]}}